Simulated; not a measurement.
{"molecule": "Zr(vinyl)4", "what": "The cross section and rate for the ionisation of tetravinylzirconium by electrons, with its polarisability, in the gas", "formula": "C8H12Zr", "ligands": {"vinyl": "vinyl"}, "about": "Each species is calculated as one molecule in vacuum, in its lowest form found. Molecules are chosen to fill series, and some have never been made.", "series": ["The ions of M(vinyl)4, in the gas", "The ions of ZrX4, in the gas", "The ions of ZrH₄₋ₙ(vinyl)ₙ, in the gas", "The ions of Zr(vinyl)₄₋ₙClₙ, in the gas", "The ions of Zr(vinyl)₄₋ₙ(NMe2)ₙ, in the gas", "The ions of Zr(vinyl)₄₋ₙ(OMe)ₙ, in the gas"], "method": {"structure": "The lowest form found of the neutral, a singlet, from starts that the learned potential OrbMol-v2 proposed. It was relaxed in ωB97X-D3(BJ), in PySCF.", "cross_section": "The binary-encounter-Bethe (BEB) model of Kim and Rudd (Phys. Rev. A 50, 3954), a formula with no fitted constant, on the binding and kinetic energies of Hartree–Fock orbitals from PySCF 2.15.1. Those are in def2-TZVP. The level with the largest share (97%) of the orbital that ωB97X-D3(BJ)'s ion lacks is moved to ωB97M-V's vertical ionisation energy, as is any that lies above that, and the others keep Hartree–Fock's energies, which are often too deep. The rates depend strongly on those levels, so they're rougher than the peak. It's the total over all the ions that a collision gives, but leaves out excitation followed by autoionisation. Orbitals of like energies are listed together. Atoms beyond Ne have that basis uncontracted, and SBKJC core potentials, after Huo and Kim (Chem. Phys. Lett. 319, 576). Ionisation from those cores is left out.", "on_G₀W₀'s_levels": "The same sum, on ωB97X-D3(BJ)'s orbitals in that basis, with their binding energies from PySCF's G₀W₀ (density-fitted, by analytic continuation), and with no level moved. Each estimates a band of the photoelectron spectrum, without spin–orbit coupling, though beyond about 20 eV a real band often breaks up into satellites. Levels that DFT puts deeper than 40 eV only keep DFT's energies, and are marked so. A level's make-up is Löwdin's, in the free atoms' orbitals.", "dipole_and_polarisability": "ωB97M-V without its VV10 term, in PySCF, with all electrons in x2c-TZVPPall and diffuse functions. The polarisability is the electronic part alone, from the dipole in small static fields."}, "checks_against_measurements": ["On 1 measured peak cross section of a transition metal's compound, BEB on Hartree–Fock's levels is off by 0.30 Å² (2.0%), but that is too few to judge. BEB on G₀W₀'s levels is off by 9.7%.", "The rates, and the cross sections away from the peak, aren't checked.", "On 23 measured first photoelectron bands of transition metals' compounds (mostly closed shells), G₀W₀ is off by a mean of 0.25 eV (2.6%) and at most 0.7 eV, which passes the limit of 5% that was set beforehand. Their deeper levels aren't checked.", "On 16 measured polarisabilities (of hydrides, halides, three metallocenes and OsO4), ωB97M-V is off by a mean of 0.31 Å³ (3.6%), which passes the limit of 6% that was set beforehand, as do its trends. It had no case like this one, so this counts as unchecked."], "vertical_ionisation_energy_eV": {"ωB97M-V": 8.99, "PBE0-D3(BJ)": 8.59, "r²SCAN-D4": 8.25, "B2GP-PLYP-D3(BJ)": 8.78, "CCSD(T)": 9.01}, "Hartree–Fock_orbitals_[binding_eV,kinetic_eV,electrons]": [[9.8, 27.3, 4], [10.2, 32.3, 2, "moved to the ionisation energy"], [10.6, 24.7, 2], [10.8, 33.4, 4], [11.0, 24.1, 2], [11.1, 33.5, 2], [14.9, 31.8, 6], [15.3, 31.8, 2], [17.0, 26.9, 8], [20.7, 33.2, 8], [27.8, 40.7, 8], [41.2, 40.6, 6], [68.6, 27.7, 2], [305.4, 435.9, 16]], "BEB_cross_section_Å²": {"10 eV": 0.219, "12 eV": 1.84, "15 eV": 4.86, "20 eV": 10.0, "30 eV": 17.4, "50 eV": 23.2, "70 eV": 24.3, "100 eV": 23.4, "200 eV": 18.3, "500 eV": 10.6, "1000 eV": 6.42}, "its_peak": {"eV": 71, "Å²": 24.3}, "BEB_rate_coefficient_for_Maxwellian_electrons_m³_per_s": {"kT = 2 eV": {"value": 8.7e-16, "with_the_methods'_highest_and_lowest_ionisation_energies": [8.7e-16, 1e-15]}, "kT = 3 eV": {"value": 6.4e-15, "with_the_methods'_highest_and_lowest_ionisation_energies": [6.4e-15, 7.1e-15]}, "kT = 5 eV": {"value": 3.8e-14, "with_the_methods'_highest_and_lowest_ionisation_energies": [3.8e-14, 4e-14]}, "kT = 10 eV": {"value": 1.8e-13, "with_the_methods'_highest_and_lowest_ionisation_energies": [1.8e-13, 1.9e-13]}}, "on_G₀W₀'s_levels": {"G₀W₀_levels_[binding_eV,kinetic_eV,electrons,make-up]": [[9.2, 33.3, 2, "63% C 2p"], [9.5, 33.3, 4, "74% C 2p"], [9.9, 31.2, 6, "73% C 2p"], [10.4, 27.7, 2, "87% C 2p"], [10.7, 25.5, 2, "85% C 2p"], [13.6, 32.3, 6, "61% C 2p, 33% H 1s"], [13.9, 32.3, 2, "64% C 2p, 28% H 1s"], [15.5, 27.5, 8, "66% C 2p, 27% H 1s"], [18.3, 34.9, 2, "33% H 1s, 32% C 2p"], [18.5, 33.8, 6, "32% C 2p, 32% H 1s"], [23.8, 41.4, 8, "64% C 2s"], [36.2, 40.5, 6, "96% Zr 4p"], [60.3, 27.8, 2, "94% Zr 4s", "DFT's"], [279.4, 435.5, 16, "99% C 1s", "DFT's"]], "BEB_cross_section_Å²": {"10 eV": 0.298, "12 eV": 2.44, "15 eV": 5.91, "20 eV": 12.0, "30 eV": 20.2, "50 eV": 26.3, "70 eV": 27.3, "100 eV": 26.1, "200 eV": 20.3, "500 eV": 11.7, "1000 eV": 7.05}, "its_peak": {"eV": 68, "Å²": 27.3}, "BEB_rate_coefficient_for_Maxwellian_electrons_m³_per_s": {"kT = 2 eV": 1.1e-15, "kT = 3 eV": 7.9e-15, "kT = 5 eV": 4.5e-14, "kT = 10 eV": 2.1e-13}, "agreement": "Its first level, at 9.24 eV, is 3% above ωB97M-V's vertical ionisation energy. Its peak is 12% above that on Hartree–Fock's levels, and its rate at kT = 3 eV is 23% above theirs."}, "in_ωB97M-V": {"dipole_moment_D": 0.01, "mean_polarisability_Å³": 21.1}, "atoms_in_ωB97X-D3(BJ)_Å": "Zr 0.000 0.000 0.000; C -0.237 2.493 1.099; C 0.510 1.469 1.546; H -0.923 2.374 0.234; H -0.257 3.507 1.523; H 1.166 1.634 2.409; C -0.148 -0.180 -2.725; C 0.380 0.820 -1.998; H -0.526 -1.106 -2.246; H -0.255 -0.191 -3.819; H 0.742 1.715 -2.519; C 2.446 -1.214 0.186; C 1.236 -1.799 0.210; H 2.558 -0.126 0.001; H 3.409 -1.725 0.332; H 1.178 -2.879 0.392; C -2.047 -1.108 1.433; C -2.123 -0.490 0.243; H -1.095 -1.151 2.003; H -2.877 -1.608 1.953; H -3.089 -0.467 -0.278", "run_times": ["ωB97X-D3(BJ) relaxations of a neutral species, with its vibrations, and its single points in four functionals and with spin–orbit coupling, and its ions at that structure, its Hartree–Fock orbitals and its dipole in small fields, in PySCF (21 atoms): 1,368 s on 8 vCPUs (Intel Xeon).", "ωB97X-D3(BJ) single points of a neutral and its cation, with the neutral's Hartree–Fock orbitals and G0W0 levels, in PySCF (21 atoms): 229 s on 8 vCPUs (AMD EPYC)."]}